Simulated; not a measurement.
{"fragment": "Zn(acac)", "formula": "ZnC5H7O2", "abbreviations": {"acac": "acetylacetonate, C5H7O2"}, "face": "Cu(111)", "about": "Part of a network of reactions for the thermal atomic layer deposition of Cu on itself. The slab was cut from the crystal at rev-vdW-DF2's lattice (a = 3.608 Å), and is 6.2 Å thick, with its lowest 50% of atoms held. In rev-vdW-DF2's tests of this slab with Cl, CO and an adatom, a finer k-mesh than the energies' moved an energy of adsorption by up to 0.02 eV (1.4%), a wider cell (where the site was the same) by 0.03 eV (2.2%), and more held layers by 0.04 eV (3.0%), where the percentages are of those energies' mean size.", "method": "Plane-wave PAW DFT. rev-vdW-DF2 made the structures and vibrations, from starts that learned potentials proposed, and r²SCAN+rVV10, optB88-vdW and RPBE are single points on those structures. optB88-vdW is close kin to rev-vdW-DF2, so their agreement shows little, and RPBE has no dispersion, so it binds large fragments too weakly. A star marks what is adsorbed. Each fragment is alone in its cell on a clean face, where a film that grows is crowded and rough. Energies are electronic, with no zero-point energy unless they say so. The slab is Cu64, with its lowest 32 atoms held, in a cell of 0.90 nm² by 25 Å, with a dipole correction. Its k-mesh is 2×2 shifted for structures and 4×4 shifted for energies, which are extrapolated from a Gaussian smearing of 0.2 eV. Each energy had a search for lower electronic states. rev-vdW-DF2's also tested for a magnet, and the other methods have spin only where it found one. Free molecules and solids were relaxed in rev-vdW-DF2 too, in cells and meshes of their own, and each method has one cutoff for them and the slab. Atoms count as bonded within 1.22 times the sum of their covalent radii plus 0.1 Å, and hollows of different stacking aren't told apart. Wavenumbers are with the slab held still, so by the reduced mass the stretch of a bond to one of its atoms is too low, by up to about half where that atom is much the lighter.", "search": "The learned potential PET-MAD relaxed 112 starts, which were made by docking it at random sites. It then tried 96 changes to the lowest. Another learned potential relaxed 144 more starts. DFT relaxed 5 of the proposed structures.", "known_errors": ["Against 9 binding energies of H, O and small molecules on Ru, Rh and Ir, derived from measurements, the mean absolute error was 0.33 eV (29% of the mean size) in rev-vdW-DF2, 0.49 (43%) in r²SCAN+rVV10, 0.33 (29%) in optB88-vdW and 0.29 (25%) in RPBE. In rev-vdW-DF2, all of them were too strong. RPBE's error is mostly that of NH₃ and two alkanes, which it binds too weakly or not at all. In rev-vdW-DF2, 7 differences between them of over 0.2 eV (0.61 on average) were 25% off, and 100% had the right sign. So rev-vdW-DF2 missed our pass mark (0.2 eV and 25%, with differences under 50% off and 85% right in sign). Trends between faces are barely tested. No measured case had a halogen, a precursor or a large ligand, or was on Mo or a compound.", "In all 26 whole reactions that were checked against tabulated enthalpies (of metal halides, carbonyls and RuO₄), all four methods put the way from the gaseous precursor to the film too far uphill, by a mean 1.6 to 1.9 eV a molecule (47% to 57% of the mean size). Their spread doesn't show this error, and how it's shared among the steps is unknown.", "A random 75 early fragments were searched again, about three times as hard and from another seed. In rev-vdW-DF2 that found a state over 0.1 eV lower (3% of a mean formation energy) in 6 of them, by at most 0.8 eV. The larger ones among them had had about 50 to 65 starts on PET-MAD, where later ones have 112."], "first_starts_that_became_something_else_on_PET-MAD": {"Zn* + acac*": 4}, "formation_energy_eV": {"reaction": "Zn(solid) + 5 CH4(g) + 2 H2O(g) → Zn(acac)* + 8.5 H2(g)", "rev-vdW-DF2": 4.22, "r²SCAN+rVV10": 4.65, "optB88-vdW": 3.96, "RPBE": 5.75, "range": "1.79 eV, 39% of their mean size (0.69 eV without RPBE)", "signs": "agree"}, "in_rev-vdW-DF2": {"bonded": "Zn to 3 Cu; O to 1 Cu", "bonds_to_the_slab_Å": {"Zn1–Cu(s)": [2.46, 2.47, 2.55], "O7–Cu(s)": [2.23]}, "own_bonds_Å": {"C2–C6": 1.5, "Zn1–O7": 2.11, "C6–O7": 1.29, "C6–C8": 1.41, "C8–C10": 1.41, "C10–C11": 1.51, "Zn1–O15": 1.94, "C10–O15": 1.28}, "bader_charge_e": 0.04, "bader_charges_e": {"Zn1": 0.7, "C2": 0.0, "C6": 0.74, "O7": -1.16, "C8": -0.05, "C10": 0.77, "C11": 0.02, "O15": -1.15}, "work_function_eV": {"clean": 5.02, "with_it": 3.8}, "d_band_centre_of_the_bonded_atoms_when_clean_eV": -2.44, "largest_move_of_a_slab_atom_Å": 0.13, "wavenumbers_cm-1": "11 35 42 65 70 94 111 120 123 143 177 191 245 275 405 423 541 552 642 655 778 921 930 1000 1004 1010 1016 1187 1251 1336 1346 1368 1408 1418 1421 1433 1516 1533 2913 2957 2962 3013 3041 3051 3108", "poses_and_their_eV_above_it_on_the_structures_mesh": [["Zn to 3 Cu; O to 1 Cu", 0.0], ["Zn to 3 Cu", 0.06]], "structure_Å": "Zn1 0.00 0.00 1.97; C2 -3.58 -2.14 3.41; H3 -4.35 -1.55 2.88; H4 -3.93 -2.38 4.42; H5 -3.44 -3.07 2.83; C6 -2.29 -1.38 3.41; O7 -1.81 -1.03 2.27; C8 -1.65 -1.07 4.63; H9 -2.15 -1.41 5.54; C10 -0.44 -0.37 4.81; C11 0.07 -0.15 6.20; H12 1.07 -0.62 6.30; H13 0.21 0.93 6.37; H14 -0.59 -0.55 6.97; O15 0.30 0.12 3.88; Cu(s) -1.07 0.92 -0.06; Cu(s) 0.24 -1.36 -0.07; Cu(s) 1.45 0.87 0.07; Cu(s) -2.36 -1.34 0.13"}, "run_times": ["a search for a fragment's poses with the learned potential PET-MAD (79 atoms): 1,338 s on 16 vCPUs (Intel Xeon).", "relaxations with a learned potential, and not DFT (79 atoms): 28 s on one shared H100.", "rev-vdW-DF2 relaxation of a slab, 6 runs (64 to 79 atoms): 33 to 762 s each on 16 vCPUs (AMD EPYC, Intel Xeon).", "rev-vdW-DF2 single point on a slab, with a search for lower electronic states, 4 runs (64 to 79 atoms): 22 to 594 s each on 16 vCPUs (AMD EPYC).", "r²SCAN+rVV10 single point on a slab, with a search for lower electronic states, 2 runs (64 to 79 atoms): 210 to 476 s each on 16 vCPUs (AMD EPYC, Intel Xeon).", "optB88-vdW single point on a slab, with a search for lower electronic states, 2 runs (64 to 79 atoms): 73 to 147 s each on 16 vCPUs (Intel Xeon).", "RPBE single point on a slab, with a search for lower electronic states, 2 runs (64 to 79 atoms): 50 to 63 s each on 16 vCPUs (AMD EPYC).", "rev-vdW-DF2 force constants of an adsorbate by finite differences in the DFT code, 3 runs (79 atoms): 561 to 1,834 s each on 16 vCPUs (AMD EPYC, Intel Xeon)."]}